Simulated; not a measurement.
{"formula": "Mg4AgAu2", "space_group": "R-3m", "property": "plasma frequency and Fermi velocity", "method": {"name": "r²SCAN", "program": "The DFT code and BoltzTraP2 26.3.1", "known_error": "In our tests on 28 metals, its plasma frequencies missed the measured ones by 13% in the median and were mostly too high, most of all in the magnets Fe and FeSn, at 1.7 and 2.6 times the measured."}, "notes": ["BoltzTraP2 interpolated the bands from 396 irreducible k-points. The sums over the Fermi surface are at 300 K, without spin–orbit coupling. The plasma frequency is Drude's, unscreened. All electrons are taken to have one mean free path λ, which isn't calculated. Correlations that make electrons heavier are left out."], "structure": {"cell": {"a": 4.605, "c": 21.975}, "sites": [["Mg", "6c", 0, 0, 0.1287], ["Mg", "6c", 0, 0, 0.3814], ["Ag", "3a", 0, 0, 0], ["Au", "6c", 0, 0, 0.2527]], "relaxed_in": "r²SCAN", "starting_structure": "a calculated one from the Alexandria database"}, "values": {"plasma_frequency_eV": 5.99, "rms_fermi_velocity_1e5_m_per_s": 9.7, "resistivity_times_mean_free_path_1e-16_ohm_m2": 14.2, "lowest_plasma_frequency_eV": 4.82, "highest_plasma_frequency_eV": 6.5, "resistivity_times_mean_free_path_along_best_axis_1e-16_ohm_m2": 12.3, "resistivity_times_mean_free_path_along_worst_axis_1e-16_ohm_m2": 20.2}, "ground_state": {"method": "r²SCAN", "program": "dft", "energy_above_hull_meV_per_atom": 0, "magnetic_order": "none"}, "notes_on_the_results": {"notes": ["The plasma frequency is 6.50 eV in the ab plane and 4.82 along c, with a root mean square of 5.99. On their own k-mesh, these sums have 0.28 states per eV and atom at the Fermi level.", "The resistivity times λ is 12.3 × 10⁻¹⁶ Ω m² in the ab plane and 20.2 along c, with a harmonic mean of 14.2."]}, "run_times": {"this_property": ["r²SCAN single point with band energies, 2 runs (7 atoms, 392 k-points): 9 s (bands at 58 k-points) and 14 s (bands at 168 k-points) on 4 vCPUs (AMD EPYC).", "r²SCAN single point with band energies, 3 runs (7 atoms, 392 k-points): from 8 s (bands at 396 k-points) to 11 s (bands at 320 k-points) on 16 vCPUs (AMD EPYC), summing to 29 s.", "BoltzTraP2, band interpolation and Boltzmann transport, 3 runs (7 atoms, 5 bands): from 9 s (58 irreducible k-points) to 14 s (396 irreducible k-points) on 4 vCPUs (AMD EPYC), summing to 36 s.", "Together these used 12 vCPU-minutes."]}}